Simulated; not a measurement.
{"series": "Al in place of the oxide's cation, in a stack of amorphous Ta₂O₅ between TiN(001) electrodes with 5.2 more O per nm², by its depth", "what_changes": "its depth", "about": "These values are gathered from the members' own records, and the series may have further members that aren't given here. A pair of members is compared in the methods that have both. The methods disagree on it if two put it in opposite orders, each by more than any stated margin, and it's otherwise too close to tell if one is within that margin. Signs are counted likewise. A percentage is null where the mean size is within the margin. Agreement between methods doesn't show that they're right.", "quantities": [{"quantity": "the formation energy at the electrode's Fermi level, with atoms from their elements, in eV", "methods_and_checks": ["Plane-wave PAW DFT, with waves that fade out about a cutoff of 510 eV and end at 561, a shifted 2×2×1 k-mesh and 0.2 eV of Gaussian smearing, extrapolated to none. The meta-GGA r²SCAN relaxed all the atoms, and so did the screened hybrid HSE06 for a defect that was put over 3.5 Å into the oxide. The other values, with the meta-GGA LAK's and the GGA PBEsol's, are single points on r²SCAN's structures. Each functional's last run had a search for lower electronic states, and a free spin unless a note says otherwise. A hybrid gives the oxide the widest gap of these, and is the least suited to the metal. Against 10 measured barriers for electrons, in stacks with stoichiometric interfaces, HSE06 was 1.34 eV off on average (42% of their size), mostly too low. That failed our check, as it did no better between like cases than predicting no change. Against 8 measured barriers for electrons, in stacks with oxidised interfaces, HSE06 was 0.80 eV off on average (25% of their size), mostly too low. That failed our check, as it did no better between like cases than predicting no change. A defect's shift of the barrier had the measured sign in 9 of 9 cases in HSE06, as a median over sites, though 7 of those medians were under 0.1 eV. No formation energy or size of a shift was checked. The members also differ in their sites' own bonding. The cell is neutral, so any charge on the defect comes from the electrodes, whose Fermi level sets it. Every value is for this cell's 8.6 × 10¹³ defects per cm², with no correction to a lone defect. Inside the oxide that density favours smaller charges, lowers a positive defect's levels and raises a negative one's. No value has vibrations or temperature."], "members": [{"member": "2.8 Å from the electrode's outer plane at interface 1, where Ta168 had six O and one N", "note": "In r²SCAN the bonding also changed over 5 Å from the defect (O197–Ta231), which is particular to this model, and the bands' shifts include that dipole.", "HSE06": 0.76, "LAK": 0.82, "r²SCAN": 0.86, "PBEsol": 1.16}, {"member": "10.0 Å from the electrode's outer plane at interface 1, in the amorphous Ta₂O₅, where Ta160 had seven O", "note": "Its charge state is −2 in HSE06, LAK and r²SCAN. In HSE06 and r²SCAN the bonding also changed over 5 Å from the defect (Ta162–O233, Ta202–O239 and Ta202–O276), which is particular to this model, and the bands' shifts include that dipole. By a continuum model that is good to about a factor of two, with a charge of −2 its periodic copies raise the formation energy by roughly 0.2 eV, against a lone defect's between the same electrodes.", "HSE06": 1.47, "LAK": 1.44, "r²SCAN": 1.48}], "agreement": {"margin": 0.05, "all methods": {"on_each_member's_sign": {"agree": 2, "disagree": 0}, "on_each_pair's_order": {"agree": 1, "disagree": 0}}, "LAK against HSE06": {"on_each_member's_sign": {"agree": 2, "disagree": 0}, "on_each_pair's_order": {"agree": 1, "disagree": 0}, "mean_difference": 0.015, "mean_absolute_difference_as_percent_of_the_mean_size": 4.0, "mean_absolute_difference_in_changes_between_members_as_percent_of_their_mean_size": 12.7}, "r²SCAN against HSE06": {"on_each_member's_sign": {"agree": 2, "disagree": 0}, "on_each_pair's_order": {"agree": 1, "disagree": 0}, "mean_difference": 0.055, "mean_absolute_difference_as_percent_of_the_mean_size": 4.9, "mean_absolute_difference_in_changes_between_members_as_percent_of_their_mean_size": 12.7}}}]}